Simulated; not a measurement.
{"formula": "V4O5F7", "space_group": "P2_1", "property": "orbital make-up of the electronic states", "method": {"name": "r²SCAN+U (U = 1 eV on V), with Löwdin's projections of the states", "program": "our DFT code", "known_error": "In our tests on eleven compounds of Cr to Ni, VASP's U, which acts on other orbitals than our DFT code's, gave the d states 1 to 9 points more of the valence edge, in one made the lowest empty state another band's, and moved the d states' centre up by up to 0.4 eV and the anion's p down by up to 0.6 in the five where those were compared, while another choice of orbitals often changes a share by 10 to 60% of itself."}, "notes": ["Our DFT code projects the states on free atoms' orbitals, made orthogonal by Löwdin's method, and our own script averages over energy, so counts and shares are approximate.", "A shell's centre is the mean energy of the middle 80% of its filled states, over all its element's atoms, and its marks are the means around their 10% and 90% points. Its count includes its share of the bonds, so a formally empty shell has one too.", "What a shell has below the lowest energy that is counted, as in the 2s bands of N, O and F, is left out, so its count can be short.", "Energies are from the valence-band top, and states are counted down to −12 eV. A shell may have gaps between its marks, so its centre is a mean and needn't be a level. Weight in a distant band can pull a mark far out, and the centre too.", "The U lowers the filled states of the shell that it acts on and raises the empty ones, so these figures depend on its size.", "The shares of the highest filled and the lowest empty state are means over any states that are degenerate with them. Those within 0.3 eV can differ, since a flatter band nearby can outweigh that state.", "The rest of the states lies in shells that aren't named, such as most elements' outer s, or in no orbital, as between the atoms. Most metals' empty p shells aren't projected on, so their neighbours' counts and shares take in part of that weight.", "The remaining notes are on the crystal's structure and ground state.", "In our tests on five chlorides and bromides, the gap in r²SCAN with a U was up to 1.5 eV too narrow. We have tested no fluoride, whose gap may be several eV too narrow.", "r²SCAN+U can choose the wrong magnetic order, or give one to a crystal that really has none.", "A U can give moments to a compound with one d electron that really has none, as it does the metal SrVO₃, and VO₂, whose ions really pair.", "With a U, an order of the d orbitals can distort a crystal far more than it really does."], "caution": "The crystal's structure or ground state is in some doubt; see the notes after the results.", "structure": {"cell": {"a": 8.822, "b": 5.126, "c": 9.162, "beta": 108.38}, "sites": [["V", "2a", 0.1122, 0, 0.1446], ["V", "2a", 0.145, 0.4734, 0.6136], ["V", "2a", 0.3554, 0.9335, 0.8805], ["V", "2a", 0.3763, 0.4504, 0.3626], ["O", "2a", 0.0042, 0.0638, 0.2539], ["O", "2a", 0.2504, 0.9012, 0.9954], ["O", "2a", 0.2514, 0.402, 0.5008], ["O", "2a", 0.2929, 0.6912, 0.7551], ["O", "2a", 0.299, 0.1976, 0.2539], ["F", "2a", 0.0475, 0.286, 0.0021], ["F", "2a", 0.0472, 0.7834, 0.5008], ["F", "2a", 0.2067, 0.1837, 0.7548], ["F", "2a", 0.2081, 0.6846, 0.2437], ["F", "2a", 0.447, 0.7819, 0.4925], ["F", "2a", 0.4556, 0.2853, 0.999], ["F", "2a", 0.491, 0.0781, 0.7513]], "relaxed_in": "r²SCAN+U (U = 1 eV on V)", "starting_structure": "a calculated one from the Materials Project"}, "values": {"filled_shells": {"V 3d": {"electrons_per_atom": 2.8, "centre_eV": -3.89, "lower_mark_eV": -6.3, "upper_mark_eV": -0.2}, "O 2p": {"electrons_per_atom": 4.6, "centre_eV": -3.64, "lower_mark_eV": -5.7, "upper_mark_eV": -2.1}, "F 2p": {"electrons_per_atom": 5.6, "centre_eV": -4.67, "lower_mark_eV": -6.4, "upper_mark_eV": -2.9}}, "shares_within_0.3_eV_of_the_valence_band_top_percent": {"V 3d": 80, "F 2p": 15, "O 2p": 4, "the rest": 1}, "shares_within_0.3_eV_of_the_conduction_band_bottom_percent": {"V 3d": 78, "O 2p": 17, "F 2p": 3, "the rest": 2}, "shares_of_the_highest_filled_state_percent": {"V 3d": 78, "F 2p": 16, "O 2p": 4, "the rest": 1}, "shares_of_the_lowest_empty_state_percent": {"V 3d": 79, "O 2p": 16, "F 2p": 3, "the rest": 2}}, "ground_state": {"method": "r²SCAN+U", "program": "our DFT code", "energy_above_hull_meV_per_atom": 11, "magnetic_order": "antiferromagnetic"}, "notes_on_the_results": {"notes": ["The remaining notes are on the crystal's structure and ground state.", "The crystal's relaxation began in space group C2 with 16 atoms in the primitive cell, and didn't keep that symmetry.", "The electrons with a U may settle in several states, and this is the lowest that a search found in this cell."]}, "run_times": {"this_property": ["Our DFT code, r²SCAN+U single point with density of states (64 atoms, 45 k-points, 264-point k-mesh for the density of states, spin-polarised): 13 min on 16 vCPUs (Intel Xeon)."]}}